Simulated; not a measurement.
{"property": "binding of a point defect to a dislocation", "host": "GaSb", "host_structure": "zinc-blende", "dislocation": "30° Shockley partial", "burgers_vector": "1/6⟨112⟩, 2.50 Å long", "line": "⟨110⟩", "glide_plane": "{111}", "core": "Ga core", "form": "glide set, with its core atoms paired along the line", "defect": "N in place of Sb", "series": ["Substitutes for Sb, and its vacancy, at the 30° Shockley partial (Ga core) in GaSb, by defect", "N in place of Sb at the dislocations of GaSb, by dislocation"], "definition": "The defect's energy in the perfect crystal less that at its best place found at the core, each over the same cell without it, so that a positive value means attraction. The defect is defined by the atoms added and removed, and may take any shape. The main value has the Fermi level at the middle of each method's own gap, and on each side the charge that HSE06 makes stable there, among those found. The cores' own bands keep their filling.", "cell": "A periodic cell of 576 atoms, 17.3 Å long along the line, has two straight dislocations of opposite sign, joined by a ribbon of intrinsic stacking fault. Each lies 21 Å from the nearest other, and the cell was strained to cancel its mean stress, except along the line. The two cores are chemically unlike, and can carry opposite charges, which shifts each one's electrostatic potential. One dislocation takes the defect.", "method": "Plane-wave PAW DFT in our DFT code, at 0 K, with no vibrations or spin–orbit coupling. Every run has a cutoff of 330 eV (the middle of its fade, and below the program's default for many elements), with our DFT code's larger frozen core for Sb, and Gaussian smearing of 0.01 eV. r²SCAN relaxed the structures, at its own lattice. The values in HSE06 and a dielectric-dependent r²SCAN hybrid (6.4% exact exchange, which is 1/ε∞ in r²SCAN) are single points on those. Each supercell's energy follows our DFT code's search for lower electronic states, magnetic ones included. The reference is a perfect supercell of 576 atoms with the same length along the line. Forces are under 0.02 eV/Å, at the k-point (¼, ¼, ¼). Charged cells have Kumagai and Oba's correction, with r²SCAN's static permittivity (a mean of 16.8), and the two cells are aligned by the potential at the atoms farthest from the cores. A charge counts only where our own test finds its carriers bound to the defect, and not spread through the cell or along a core. A carrier that only a hybrid's own relaxation would trap is missed.", "search": "At the core the learned potential PET-MAD made 68 relaxations, from unlike sites and from random leaps. At each charge of the main search another learned potential relaxed 48 starts. DFT relaxed 20 structures: the lowest of those and some sites picked for their strain or bonding, and at other charges its own lowest and some with a bond opened. The perfect crystal was searched likewise, with 5 in DFT.", "known_errors": "This kind of calculation missed its small check against measurements. In Si, r²SCAN binds neutral O 44% and neutral B 90% more strongly than measured, and neutral Au 53% more weakly, though measurements average over sites. A weaker check of sites, mostly against images of nitride alloys, passed with 9 of 10: in eight cases in GaN, AlN and diamond (four from one experiment) r²SCAN puts the solute on the observed side of the core, as its size alone would, and in GaN it picks the dislocation that gathers more Al, but not the one that gathers more Mg. Binding energies in other hosts, and the charge levels, are unchecked. In 15 repeats, a cell with 1.8 times the atoms changed r²SCAN's binding by 0.025 eV (3%) on average, and by up to 0.08 eV (20%) for a charged dopant in GaAs. In 5, a longer line changed it by 0.016 eV (1%) on average. In 29 random cases, two searches from different seeds, one twice as wide and neither with exchanges of atoms, gave main values within 0.05 eV in 25. For a vacancy and an interstitial in SiC they differed by 0.6 and 0.7 eV (19 and 66%). In 6 cases the energy at some charge differed by over 0.1 eV, so the other charges and the levels are less sure. On 67 bindings in 14 semiconductors, r²SCAN in VASP differed by 0.024 eV (2%) on average, and at most by 0.18 eV (43%), for Cu in InP. That leaves out five in which VASP ended in another spin state, and those in which it gave no value. In 58 tests of r²SCAN, PBEsol and RPBE on small cells, these settings gave forces within 0.5% of those at 600 eV with the default cores.", "doubts": ["Some of these results are doubtful; see the notes after them."], "charge": {"at_the_core": 0, "in_the_perfect_crystal": 0}, "binding_energy_eV": {"r²SCAN": 0.47, "HSE06": 0.49, "dielectric-dependent r²SCAN hybrid": 0.48}, "agreement": "All find attraction. They span 0.02 eV, or 4% of their mean size.", "by_charge": {"+2": {"r²SCAN at the core": "4 Ga at 1.96–2.25 Å, 0.0 μB, but not stable while the clean core is neutral, so the core itself may hold these carriers", "r²SCAN in the perfect crystal": "leaves holes in a band"}, "+1": {"r²SCAN at the core": "leaves holes in a band", "r²SCAN in the perfect crystal": "not calculated"}, "0": {"r²SCAN at the core": "4 Ga at 2.06–2.09 Å, 0.0 μB", "r²SCAN in the perfect crystal": "4 Ga at 2.08–2.09 Å, 0.0 μB", "binding_eV": {"r²SCAN": 0.47, "HSE06": 0.49}}, "−1": {"r²SCAN at the core": "leaves electrons in a band", "r²SCAN in the perfect crystal": "4 Ga at 2.07–2.08 Å, 1.0 μB, and metastable, as freeing carriers to a band gains 0.19 eV"}, "−2": {"r²SCAN at the core": "leaves electrons in a band", "r²SCAN in the perfect crystal": "4 Ga at 2.06–2.07 Å, 0.0 μB, and metastable, as freeing carriers to a band gains 0.51 eV"}}, "charge_levels": {"about": "Transitions between the charges that count, in eV above the perfect crystal's valence edge, so with no shallow, hydrogen-like ones. HSE06 has only the charges that r²SCAN makes stable, or nearly so, in or near its gap, at the core or in the crystal. The core's are given only within the window in which the clean core stays neutral, as judged by the clean array's bands and by opening a bond to trap two carriers.", "r²SCAN": {"crystal's_gap": 0.42, "in_the_perfect_crystal": "none found", "window": [0.09, 0.36], "at_the_core": "none found", "binding_eV_with_the_Fermi_level_at_the_window's_ends": [0.47, 0.47]}, "HSE06": {"crystal's_gap": 0.78, "in_the_perfect_crystal": "none found", "window": [0.1, 0.69], "at_the_core": "none found", "binding_eV_with_the_Fermi_level_at_the_window's_ends": [0.49, 0.49]}}, "by_place": {"about": "r²SCAN's binding at each unlike place that it relaxed, with the charge 0 there and in the perfect crystal.", "columns": ["x from the core's middle (Å)", "y", "the clean site's volume (% over the crystal's)", "nearest atoms", "binding (eV)"], "rows": [[-1.2, 6.6, -2.5, "4 Ga at 2.06–2.09 Å", 0.47], [0.0, 3.2, 0.3, "4 Ga at 2.04–2.10 Å", 0.45], [0.1, 3.2, 0.5, "4 Ga at 2.03–2.12 Å", 0.43], [2.4, -0.5, 1.1, "4 Ga at 2.06–2.09 Å", 0.25], [9.5, -11.2, 0.1, "4 Ga at 2.08–2.10 Å", -0.01, "between the dislocations"], [-0.2, -4.2, 3.8, "3 Ga at 1.92–1.94 Å", -0.2], [2.3, -0.5, 9.8, "4 Ga at 2.08–2.18 Å", -0.5]]}, "structures_in_r²SCAN": {"about": "Of the main states. Atoms are given in Å from the guest, with z along the line, and at the core y normal to {111}. The crystal's nearest neighbours are 2.66 Å apart. A Löwdin charge depends on its basis, and suits only a comparison of the two places.", "clean_core": {"period_ang": 8.67, "in_8.67_ang_of_line": {"rings_of_3_4_5_or_7_atoms": {"5": 3}, "atoms_without_their_four_usual_neighbours": {"Ga bonded to 1 Ga and 3 Sb": 2}}, "shortest_and_longest_bonds_ang": {"Ga–Sb": [2.61, 2.76], "Ga–Ga": [2.51, 2.51]}, "least_and_greatest_bond_angle_deg": [87, 130]}, "at_the_core": {"ang_from_the_core's_middle": 6.8, "side": "the extra half-plane's (compressed)", "clean_site's_Voronoi_volume_percent_over_the_crystal's": -2.5, "clean_site's_neighbours": {"Ga": 4}, "electron's_potential_energy_at_the_clean_site_over_the_far_atoms'_eV": 0.14, "nearest_atoms": "4 Ga at 2.06–2.09 Å", "ang_off_its_site": 0.04, "host_atoms_that_moved_over_0.3_bonds": 0, "Lowdin_charge_e": -0.7, "moment_added_to_the_cell_muB": 0.0, "atoms": ["N 0.00 0.00 0.00", "Ga 0.04 -2.06 0.02", "Ga -0.98 0.64 -1.69", "Ga 1.97 0.64 -0.08", "Ga -0.97 0.64 1.73", "Sb -3.57 -0.12 -1.94", "Sb -1.21 3.32 -2.05", "Sb 2.41 3.32 -0.09", "Sb 3.61 -0.04 1.96", "Sb 1.18 -3.35 -2.08", "Sb -1.21 3.32 2.12", "Sb 1.22 -3.37 2.04", "Sb 0.02 -0.07 4.19", "Sb 0.02 -0.06 -4.19", "Sb -2.30 -3.51 0.18", "Sb -3.57 -0.11 2.22", "Sb 3.60 -0.03 -2.21"]}, "in_the_perfect_crystal": {"nearest_atoms": "4 Ga at 2.08–2.09 Å", "ang_off_its_site": 0.0, "host_atoms_that_moved_over_0.3_bonds": 0, "Lowdin_charge_e": -0.69, "moment_added_to_the_cell_muB": 0.0, "relaxation_volume_from_the_cell's_pressure_ang3": -47.6, "atoms": ["N 0.00 0.00 0.00", "Ga 0.00 -2.08 0.00", "Ga 1.96 0.69 0.00", "Ga -0.98 0.69 1.71", "Ga -0.98 0.69 -1.71", "Sb 1.20 -3.40 2.09", "Sb 1.20 -3.40 -2.09", "Sb 3.60 0.00 -2.09", "Sb 3.60 0.00 2.09", "Sb -1.20 3.40 2.08", "Sb 2.40 3.40 0.00", "Sb -1.20 3.40 -2.08", "Sb -2.41 -3.40 0.00", "Sb -3.61 0.00 -2.08", "Sb -3.61 0.00 2.08", "Sb 0.00 0.00 4.19", "Sb 0.00 0.00 -4.19"]}}, "notes_on_the_results": {"doubts": ["Our DFT code warned of gap_may_close in HSE06 and the dielectric-dependent r²SCAN hybrid."]}, "run_times": ["r²SCAN relaxation of the host alone in the dipole's cell, with a search for lower electronic states, in our DFT code (576 atoms): 65 s on one H100.", "a search of a defect's sites and shapes, with the learned potential PET-MAD, 2 runs (576 atoms): 144 to 161 s each on 16 vCPUs (Intel Xeon).", "r²SCAN relaxation of the defect in the dipole's cell, with a search for lower electronic states, in our DFT code, 20 runs (576 atoms): 63 to 190 s each on one H100.", "relaxations with a learned potential, and not DFT, 9 runs (576 atoms): 4 to 11 s each on one shared H100.", "r²SCAN relaxation of the host after the guest has left, in the dipole's cell, with a search for lower electronic states, in our DFT code, 2 runs (576 atoms): 69 to 81 s each on one H100.", "HSE06 single point of the defect in the dipole's cell, with a search for lower electronic states, in our DFT code (576 atoms): 144 s on one H100.", "HSE06 single point of the host alone in the dipole's cell, with a search for lower electronic states, in our DFT code (576 atoms): 136 s on one H100.", "r²SCAN relaxation of carriers that the clean core traps, in the dipole's cell, with a search for lower electronic states, in our DFT code, 2 runs (576 atoms): 66 to 72 s each on one H100.", "HSE06 single point of carriers that the clean core traps, in the dipole's cell, with a search for lower electronic states, in our DFT code (576 atoms): 133 s on one H100.", "dielectric-dependent r²SCAN hybrid single point of the defect in the dipole's cell, with a search for lower electronic states, in our DFT code (576 atoms): 171 s on one H100.", "dielectric-dependent r²SCAN hybrid single point of the host alone in the dipole's cell, with a search for lower electronic states, in our DFT code (576 atoms): 178 s on one H100.", "r²SCAN relaxation of the host alone in the perfect supercell, with a search for lower electronic states, in our DFT code (576 atoms): 57 s on one H100.", "r²SCAN relaxation of the defect in the perfect supercell, with a search for lower electronic states, in our DFT code, 5 runs (576 atoms): 61 to 97 s each on one H100.", "HSE06 single point of the defect in the perfect supercell, with a search for lower electronic states, in our DFT code, 3 runs (576 atoms): 148 to 152 s each on one H100.", "HSE06 single point of the host alone in the perfect supercell, with a search for lower electronic states, in our DFT code (576 atoms): 136 s on one H100.", "dielectric-dependent r²SCAN hybrid single point of the defect in the perfect supercell, with a search for lower electronic states, in our DFT code (576 atoms): 177 s on one H100.", "dielectric-dependent r²SCAN hybrid single point of the host alone in the perfect supercell, with a search for lower electronic states, in our DFT code (576 atoms): 161 s on one H100."]}